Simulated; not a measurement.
{"formula": "BaGeOF4", "space_group": "Pbcm", "property": "point defect", "of": {"defect": "Sb on Ge's site"}, "method": {"name": "r²SCAN supercell at one k-point, searched from several starting structures in PBEsol, relaxed in VASP, given its energies by single points in our DFT code, corrected for its size, and set against HSE06's band edges", "program": "VASP 6.6.1 for the supercells' structures, with our DFT code for their energies, our DFT code for the band edges and the permittivity, and pydefect 0.10.1 for the correction", "known_error": "Twenty donors' levels were 0.15 eV from measured ones on average, but the seven deeper than 0.1 eV were 0.4 off and the worst 1.4; formation energies were 0.5 eV off for Schottky and Frenkel pairs, nearly all in halides, and a like calculation of neutral oxygen vacancies was 0.8 eV off. All those tests but the oxygen vacancies' had VASP's energies for the supercells, and not our DFT code's. The cells weren't relaxed again in our DFT code, which would usually change the energies only slightly. A capture's relaxation and emission peak are more sensitive to that."}, "notes": ["Charges from +1 to −1 were calculated, in a supercell of 112 atoms whose images lie 10.7 Å apart. There, at one mean-value k-point, away from Γ, VASP relaxed eleven defect structures with PBEsol, and then, with r²SCAN, the best at each charge that the defect held. A relaxation stops, often at its first step in the second functional, once it is predicted to gain under 4 meV more in the first or 8 meV in the second, and that gain is counted. One that runs out of steps may have up to 50 meV left. The size correction (after Kumagai and Oba) uses a static permittivity of 8.7 to 11.4 by axis.", "The remaining notes are on the crystal's structure and ground state.", "The gap of a halide in r²SCAN is typically 25 to 35% too narrow, by our tests."], "caution": "Some of these results are doubtful; see the notes after them.", "values": {"host_band_gap_eV": 6.28, "stable_charges": [1, -1], "transition_levels": [{"charges": "+1/-1", "above_valence_band_eV": 3.98, "below_conduction_band_eV": 2.3}], "formation_energy_with_fermi_level_at_valence_band_top_eV": {"+1": -2.67, "0": 1.53, "-1": 5.28}, "formation_energy_with_fermi_level_in_mid_gap_eV": 0.47, "growth_for_these_energies": {"favours_the_defect": "most", "chemical_potentials_from_elements_at_0_K_eV": {"Sb": -1.67, "Ge": -2.81}, "in_equilibrium_with": ["solid BaF₂ from the Materials Project", "solid BaGeF₆ from the Materials Project", "solid BaSbF₅ from the Materials Project", "solid BaSb₂O₆ from the Materials Project"]}, "capture_of_a_carrier": {"charge_before": -1, "captures": "hole", "zero_phonon_line_eV": 3.75, "relaxation_energy_eV": 1.77, "mean_phonon_energy_meV": 53, "huang_rhys_factor": 33.0, "classical_barrier_to_nonradiative_capture_eV": 0.56, "emission_peak_if_radiative_eV": 1.98, "emission_width_at_300_K_eV": 0.82}}, "structure": {"cell": {"a": 5.304, "b": 13.34, "c": 5.34}, "sites": [["Ba", "4d", 0.2362, 0.1008, 0.25], ["Ge", "4d", 0.1994, 0.8234, 0.25], ["O", "4c", 0.941, 0.25, 0], ["F", "4d", 0.0809, 0.4093, 0.25], ["F", "4d", 0.4902, 0.2689, 0.25], ["F", "8e", 0.321, 0.5837, 0.517]], "relaxed_in": "r²SCAN", "starting_structure": "a guess, made by putting other elements into another crystal's structure, and relaxing or resizing it with learned potentials"}, "ground_state": {"method": "r²SCAN", "program": "our DFT code", "energy_above_hull_meV_per_atom": 0, "magnetic_order": "none"}, "notes_on_the_results": {"notes": ["Aligned by the mean electrostatic potential, HSE06's valence-band top lies 0.88 eV below r²SCAN's, and its conduction-band bottom 0.40 eV above r²SCAN's, whose gap is 5.00 eV with the supercell's settings. Unless it is said below, a deep level stays put while those edges move, so its depth changes by that edge's shift.", "The formation energies and levels are from single points in our DFT code with r²SCAN, at the same k-point, on the structures that VASP relaxed: the perfect cell's and the defect's at charges of +1, 0 and −1. The elements' energies are our DFT code's too, as the chemical potentials are. The structures, the spins, the orbitals that decide which states count and the relaxation that follows a capture are VASP's. So are r²SCAN's own gap and band edges above, and the energy by which the perfect crystal traps a carrier, which therefore compares only roughly with the energies here.", "The level (+1/−1) takes more than one electron at once (negative U), and there the charge 0 lies 0.23 eV higher.", "At a charge of +1, it has 2 O at 1.90 Å and 4 F at 1.90 to 1.95 Å, where Ge had 4 F at 1.80 to 1.88 Å and 2 O at 1.81 Å. At a charge of −1, it has 2 O at 2.11 Å and 4 F at 2.15 to 2.31 Å, where Ge had 4 F at 1.80 to 1.88 Å and 2 O at 1.81 Å, and one F atom has moved 0.8 Å away from the defect's site.", "At a charge of −1 the defect can capture a hole from the valence-band top, which frees 3.75 eV. The atoms then move, by 4.2 amu^½ Å in mass-weighted distance, and give 1.77 eV to phonons, so the emission peaks at 1.98 eV. Of that relaxation, 0.49 eV is the correction for the cell's size, mostly for the ions' polarisation beyond it. The motion and its forces are only those within the cell. By the forces that set off that motion, the phonons' mean energy is 53 meV, and so the Huang–Rhys factor is 33. That makes the band 0.72 eV wide at half its height in the cold, and 0.82 eV at 300 K. The two states' parabolas cross 0.56 eV up, which is the classical barrier to capture without light. Any error in HSE06's gap passes into these energies. This capture is at the level (0/−1), 3.75 eV above the valence-band top and 2.53 eV below the conduction-band bottom. That isn't among the levels above, since the state at a charge of 0 misses being stable by 0.23 eV where it comes nearest. In that state, with one unpaired electron and 76% of the atoms' spin on one Sb, two O and one F, it has 2 O at 2.01 Å and 4 F at 2.07 to 2.10 Å, where Ge had 4 F at 1.80 to 1.88 Å and 2 O at 1.81 Å. Stiff modes rule the phonons' mean energy, so the Huang–Rhys factor is a lower bound. The hole is taken from its band's edge, though by this method it first traps itself in this crystal, by 1.08 eV, which would lower the zero-phonon line by as much. In our tests in GaN, this method's emission peaks were 0.15 to 0.9 eV too low.", "F₂ and O₂ are taken as no richer than at 1000 K and 1 bar, and all else is at 0 K. With the Fermi level less than 2.67 eV above the valence-band top, or less than 1.00 eV below the conduction-band bottom, its energy is below zero, so it would form until it had pushed the Fermi level back.", "Only the nearest neighbours are listed, so longer bonds may be left out. HSE06 often makes so wide a gap too narrow, by a few tenths of an eV or, in the widest, by over 2 eV, so levels may lie further from one edge or both than is given, and one just inside the true gap may be missed. The edges' error also passes into the formation energies of charged states, and of those with a shallow or localised carrier."]}, "run_times": {"this_property": ["Our DFT code, r²SCAN single point (28 atoms, 36 k-points): 16 s on 4 vCPUs (AMD EPYC).", "Our DFT code, HSE06 single point with band energies (28 atoms, 18 k-points, bands at 2 k-points): 96 s on 16 vCPUs (Intel Xeon).", "Our DFT code, r²SCAN single point with band energies (28 atoms, 64 k-points, bands at 4 k-points): 31 s on 4 vCPUs (AMD EPYC).", "Our DFT code, r²SCAN DFPT Γ-point phonons, permittivity and Born charges with their ground state (28 atoms, 36 k-points, further k-points of its own for the field's response): 82 s on 16 vCPUs (Intel Xeon).", "pydefect, finite-size charge corrections, 11 runs: 2 to 3 s each on 4 vCPUs (AMD EPYC), summing to 32 s.", "Our DFT code, r²SCAN single point, 4 runs (112 atoms, 1 k-point): from 43 s to 2.3 min (spin-polarised) on 4 vCPUs (Intel Xeon), summing to 5.8 min.", "Its runs, timed or not, include those on the perfect crystal, and any on an element, but not those behind its hull of competing phases."]}}